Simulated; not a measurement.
{"formula": "Ga4SiO8", "space_group": "C2/m", "property": "self-trapping of a carrier as a small polaron", "of": {"carrier": "electron"}, "method": {"name": "r²SCAN supercell at one k-point, searched from several distortions in PBEsol, with the carrier's self-interaction avoided by taking its energy from an orbital of the distorted, neutral cell and its forces from a run with a twentieth of it", "program": "VASP 6.6.1, with our DFT code for the permittivities", "known_error": "In 34 cases in oxides and halides, of which only three were free holes, it agreed with measurement on whether a carrier traps itself."}, "notes": ["A starting distortion around a single atom was calculated for Ga, and for no other element.", "Only a few of the crystal's bonds and sites were distorted, so a trap elsewhere isn't ruled out.", "The remaining notes are on the crystal's structure and ground state.", "The gap in r²SCAN is typically 20 to 30% too narrow, by our tests."], "values": {"trapping_energy_eV": 0.0}, "structure": {"cell": {"a": 12.291, "b": 2.942, "c": 9.311, "beta": 126.2}, "sites": [["Ga", "4i", 0.2435, 0, 0.6434], ["Ga", "4i", 0.461, 0, 0.2774], ["Si", "2a", 0, 0, 0], ["O", "4i", 0.1156, 0, 0.7031], ["O", "4i", 0.1523, 0, 0.2066], ["O", "4i", 0.3544, 0, 0.5367], ["O", "4i", 0.4447, 0, 0.0681]], "relaxed_in": "r²SCAN", "starting_structure": "a calculated one from the Alexandria database"}, "ground_state": {"method": "r²SCAN", "program": "our DFT code", "energy_above_hull_meV_per_atom": 65, "magnetic_order": "none"}, "notes_on_the_results": {"notes": ["The supercell has 78 atoms, and its images lie 9.6 Å apart. In that cell, at one mean-value k-point, away from Γ, VASP relaxed three starting distortions with PBEsol, in which none bound the electron, and then the likeliest of them with r²SCAN. In r²SCAN, at that k-point, the undistorted cell's lowest empty orbital is 51% on O, 44% on Ga and 5% on Si, counting only what lies within spheres about the atoms, which would miss much of it if it is s-like.", "No self-trapped electron was found. From the likeliest starting structure it spread too far to count as localised in both functionals, even when the forces that it exerts on the atoms were artificially increased. So the trapping energy is given as 0. A large polaron, wider than the cell, isn't ruled out."]}, "run_times": {"this_property": ["Our DFT code, r²SCAN single point (13 atoms, 81 k-points): 6 s on 4 vCPUs (AMD EPYC).", "Our DFT code, r²SCAN DFPT Γ-point phonons, permittivity and Born charges with their ground state (13 atoms, 81 k-points, further k-points of its own for the field's response): 24 s on 16 vCPUs (AMD EPYC).", "pydefect, finite-size charge corrections: 3 s on 4 vCPUs (AMD EPYC)."]}}